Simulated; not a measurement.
{"formula": "Mg2Ir3Ga2", "space_group": "R-3m", "property": "optical response and colour of a metal", "method": {"name": "r²SCAN", "program": "dft", "known_error": "In our tests on 21 metals, its reflectance near 633 nm missed the measured one by 4 percentage points in the median, but by 19 to 28 in copper, TiN and AuAl₂, and in an earlier test by 38 in VN."}, "notes": ["The spectrum is that of independent particles, without local fields or spin–orbit coupling. The free electrons' damping isn't calculated, but taken as 0.1 eV. The transitions between bands are smeared by 0.1 eV, and their lifetimes, which would smooth peaks and dips, are left out.", "A reflectance is a flat surface's at normal incidence, and the colour is that of its mirror reflection in daylight. They and ε are means over polarisations. The film is free-standing and has that mean ε, and the sunlight is AM1.5G. The sphere is far smaller than the wavelength, and a value for a range is a mean over photon energy.", "The lowest plasmon is taken as the first energy at which ε₁ rises through zero with an ε₂ under 2, or under 5 if that zero is sharp. The strongest peak of energy loss can lie far higher. Over 8 eV ε₁ often grazes zero, so the plasmon can be many eV wide, and another zero could have counted. Its energy hasn't been tested against measurement."], "values": {"unscreened_plasma_energy_of_free_electrons_eV": 4.7, "least_unscreened_plasma_energy_over_polarisations_eV": 3.86, "polarisation_of_plasmon_and_onset": "across c", "lowest_plasmon_eV": 17.42, "interband_onset_eV": null, "reflectance_percent": {"450 nm": 55, "550 nm": 63, "633 nm": 65, "650 nm": 65}, "permittivity_at_633_nm": {"ε1": -9.5, "ε2": 19}, "interband_ε2": {"0.5 eV": 75, "0.75 eV": 49, "1 eV": 38, "1.25 eV": 28, "1.5 eV": 24, "2 eV": 18, "3 eV": 7.2, "5 eV": 7.3}, "plasmonic_quality_−ε1/ε2_at_633_nm": 0.49, "colour_CIELAB": {"L*": 83, "a*": -1, "b*": 7, "C*": 7}, "sunlight_absorbed_by_an_opaque_piece_percent": 36, "daylight_through_a_10_nm_film_percent": 28, "width_of_hyperbolic_range_eV": 0.0, "absorption_of_a_small_sphere_in_water_um2_per_um3": {"400 to 700 nm": 24, "700 to 1350 nm": 4.8}, "mean_interband_ε2_from_800_to_2500_nm": 40}, "structure": {"cell": {"a": 4.322, "c": 20.533}, "sites": [["Mg", "6c", 0, 0, 0.1306], ["Ir", "3a", 0, 0, 0], ["Ir", "6c", 0, 0, 0.263], ["Ga", "6c", 0, 0, 0.3904]], "relaxed_in": "r²SCAN", "starting_structure": "a calculated one from the Alexandria database"}, "ground_state": {"method": "r²SCAN", "program": "dft", "energy_above_hull_meV_per_atom": 98, "magnetic_order": "none"}, "notes_on_the_results": {"notes": ["The free electrons' plasma energy is 4.70 eV (5.1 across c and 3.9 along c). The plasmon is given for light polarised across c, where the crystal conducts best. That polarisation's ε₁ first rises through zero at 3.29 eV, but with an ε₂ of 6.5 that is too damped to count as a plasmon. The lowest zero that is sharp, or has little loss, is the plasmon at 17.42 eV.", "For light polarised across c, the ε₂ of the transitions between bands is already over 1 at 0.3 eV, the lowest energy that is looked at, so no onset is given. A clear window, in which it stays under 1 just above the plasmon, is looked for only where the plasmon lies under 5 eV.", "At 633 nm, by axis, ε is −14 + 18i across c and −1.1 + 21i along c. Depending on the polarisation, it reflects 70% across c and 56% along c, a contrast of 14 points.", "The absorption of a small sphere of it in water has no strong, clear peak between 0.5 and 5 eV, but rises to 52 μm² per μm³ by 5 eV. The sphere's plasmon needs ε₁ near −3.5 and a small ε₂.", "From 1.33 eV to 1.89 eV, ε₁ is negative for one polarisation and positive for another, and that is the widest of several such stretches. But to count as hyperbolic it has to be larger in size than ε₂ in both, and no such range is 0.05 eV wide. Within that stretch it comes nearest at 1.60 eV, where ε is −14 + 25i across c and 4.0 + 21i along c."]}, "run_times": {"this_property": ["r²SCAN single point with independent-particle optics (7 atoms, 500 k-points, 99 bands, k·p interpolation between the k-points): 64 s on 4 vCPUs (AMD EPYC)."]}}